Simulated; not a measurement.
{"formula": "YSc3O6", "space_group": "Ia-3", "property": "point defect", "of": {"defect": "interstitial O"}, "method": {"name": "HSE06 supercell at one k-point, with the atoms relaxed from where r²SCAN left them after a search in PBEsol, and corrected for its size, with r²SCAN's changes of energy in a larger supercell of 160 atoms", "program": "VASP 6.6.1, with our DFT code for the band gap and the permittivities, and pydefect 0.10.1 for the correction", "known_error": "This sort of defect wasn't checked systematically, but donors' levels deeper than 0.1 eV were 0.3 eV from measured ones on average, and anion vacancies' 0.5 eV; those tests had no larger supercell and no relaxation in the hybrid."}, "notes": ["Each charge's spin was chosen at a k-point that splits degenerate levels, and in PBEsol unless another came close there, so a higher one may be the true one. Only its likeliest places were calculated, so a lower one may have been missed. Only the nearest neighbours are listed, so longer bonds may be left out.", "The remaining notes are on the crystal's structure and ground state.", "The gap in r²SCAN is typically 20 to 30% too narrow, by our tests."], "caution": "Some of these results are doubtful; see the notes after them.", "structure": {"cell": {"a": 10.032}, "sites": [["Y", "8a", 0, 0, 0], ["Sc", "24d", 0.2804, 0, 0.25], ["O", "48e", 0.1022, 0.1484, 0.6318]], "relaxed_in": "r²SCAN", "starting_structure": "an ordered model of a disordered alloy, made by putting other elements into a structure from the Materials Project or the Crystallography Open Database and relaxing it with the learned potential PET-OMat"}, "values": {"host_band_gap_eV": 5.43, "stable_charges": [2, 1, 0, -2], "transition_levels": [{"charges": "+2/+1", "above_valence_band_eV": 0.59, "below_conduction_band_eV": 4.84}, {"charges": "+1/0", "above_valence_band_eV": 0.86, "below_conduction_band_eV": 4.57}, {"charges": "0/-2", "above_valence_band_eV": 1.97, "below_conduction_band_eV": 3.46}], "capture_of_a_carrier": {"charge_before": 1, "captures": "electron", "zero_phonon_line_eV": 4.57, "relaxation_energy_eV": 1.37, "mean_phonon_energy_meV": 101, "huang_rhys_factor": 13.5, "classical_barrier_to_nonradiative_capture_eV": 1.86, "emission_peak_if_radiative_eV": 3.2, "emission_width_at_300_K_eV": 0.9}}, "ground_state": {"method": "r²SCAN", "program": "our DFT code", "energy_above_hull_meV_per_atom": 33, "magnetic_order": "none"}, "notes_on_the_results": {"notes": ["Charges from +2 to −2 were calculated, in a supercell of 80 atoms whose images lie 10.0 Å apart. There, at one mean-value k-point, away from Γ, VASP relaxed 20 defect structures with PBEsol, and then, with r²SCAN, the best at each charge that the defect held. A relaxation stops, often at its first step in the second functional, once it is predicted to gain under 4 meV more in the first or 8 meV in the second, and that gain is counted. One that runs out of steps may have up to 50 meV left. The size correction (after Kumagai and Oba) uses a static permittivity of 17.1.", "VASP then relaxed the perfect cell and five of the defect's structures in HSE06, on the same lattice. The perfect cell's atoms moved by up to 0.01 Å, which gained 0.01 eV, and the defect's structures were given the same moves beforehand. The valence-band top is the perfect cell's highest level, moved by r²SCAN's step from its k-point to the true top. The gap of 5.43 eV is HSE06's by our DFT code on r²SCAN's structure, plus the 0.02 eV by which relaxing widened it at the cell's k-point.", "With r²SCAN, VASP also relaxed the states that are stable or nearly so in a larger supercell, of 160 atoms whose images lie 14.2 Å apart, and corrected them likewise. That changed their energies by +0.09 eV at +2, +0.02 eV at +1, −0.03 eV at 0, −0.11 eV at −1 and −0.15 eV at −2. HSE06 wasn't run in that cell, and its energies at those charges are given the same changes.", "As the Fermi level rises through the gap, the defect's charge goes from +2 to +1, then 0, then −2. (+2/+1) lies 0.59 eV above the valence-band top and 4.84 eV below the conduction-band bottom. (+1/0) lies 0.86 eV above the valence-band top and 4.57 eV below the conduction-band bottom. (0/−2) lies 1.97 eV above the valence-band top and 3.46 eV below the conduction-band bottom. It takes more than one electron at once (negative U), and there the charge −1 lies 0.52 eV higher.", "Counting from the valence-band top, the study from r²SCAN's energies, in HSE06's gap of 5.41 eV on r²SCAN's structure, has (+2/+1) at 0.37 eV; (+1/0) at 0.91 eV; (0/−2) at 1.82 eV.", "At a charge of −2, it has 3 Sc at 2.04 Å, 1 Y at 2.20 Å and 3 O at 2.44 Å. At a charge of 0, it has 1 O at 1.43 Å. At a charge of +1, with one unpaired electron and 84% of the atoms' spin on two O, it has 1 O at 1.32 Å. At a charge of +2, it has 2 O at 1.42 Å.", "The defect's own relaxation in HSE06 gained 0.10 eV at +2, 0.14 eV at +1, 0.05 eV at 0, 0.04 eV at −1 and 0.00 eV at −2.", "At a charge of +1 the defect can capture an electron from the conduction-band bottom, which frees 4.57 eV. The atoms then move, by 2.4 amu^½ Å in mass-weighted distance, and give 1.37 eV to phonons, so the emission peaks at 3.20 eV. Of that relaxation, 0.37 eV is the correction for the cell's size, mostly for the ions' polarisation beyond it. The motion and its forces are only those within the cell. By the forces that set off that motion, the phonons' mean energy is 101 meV, and so the Huang–Rhys factor is 14. That makes the band 0.88 eV wide at half its height in the cold, and 0.90 eV at 300 K. The two states' parabolas cross 1.9 eV up, which is the classical barrier to capture without light. Any error in HSE06's gap passes into these energies. Stiff modes rule the phonons' mean energy, so the Huang–Rhys factor is a lower bound. In our one test, HSE06 put the emission of C in GaN 0.6 eV too low.", "In the study in r²SCAN, the last hole at a charge of +2 is bound hardly more deeply, if at all, than one that traps itself in the perfect crystal, which gains 0.48 eV with its self-interaction avoided. So it may belong or pass to the host, and that charge may not be stable. HSE06 often makes so wide a gap too narrow, by a few tenths of an eV or, in the widest, by over 2 eV, so levels may lie further from one edge or both than is given, and one just inside the true gap may be missed."]}, "run_times": {"this_property": ["Our DFT code, r²SCAN single point (40 atoms, 3×3×3 k-mesh): 6 s on 16 vCPUs (AMD EPYC).", "Our DFT code, HSE06 single point with band energies (40 atoms, 3×3×3 k-mesh, bands at 4 k-points): 2.9 min on 16 vCPUs (AMD EPYC).", "Our DFT code, r²SCAN single point with band energies (40 atoms, 32 k-points, bands at 4 k-points): 40 s on 4 vCPUs (Intel Xeon Platinum 8259CL).", "Our DFT code, r²SCAN DFPT Γ-point phonons, permittivity and Born charges with their ground state (40 atoms, 3×3×3 k-mesh, further k-points of its own for the field's response): 1.7 min on 16 vCPUs (AMD EPYC).", "pydefect, finite-size charge corrections, 27 runs: 2 to 3 s each on 4 vCPUs, summing to 67 s.", "Its runs, timed or not, include those on the perfect crystal, and the semilocal search for the defect's structures."]}}